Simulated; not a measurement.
{"material": "amorphous SiO₂/largely crystalline HfO₂ with an oxide layer of 50% Ce and 50% Gd, at 10.9×10¹⁴ cations/cm²", "family": "thinner and thicker dipole layers between amorphous silica and largely crystalline hafnia", "design": {"dopant": "Ce", "codopant": "Gd", "share": 50, "cations": 12}, "added_cations_1e14_per_cm2": {"Ce": 5.44, "Gd": 5.44}, "method": "Learned potentials made this structure. NEP89 quenched the two films, and PET-MAD relaxed them, and then, with every mass set to 25 u, melted the middle of the stack at 5000 K, held it at 3200 K for 4.5 ps, cooled it to 1400 K in 9 ps and then to 100 K, and relaxed it. r²SCAN in VASP at 420 eV (PAW, Γ point, dipole correction) then relaxed it for up to 12 steps, towards 0.12 eV/Å. Atoms tagged 0 stayed where the potentials put them, and those tagged 2 moved as one body. A threshold shift is the vacuum step of a blank, which is the same stack with a layer of HfO₂, less this stack's. The learned potential is poor for open 4f shells, so it melted Y in place of Gd, and only the DFT relaxation tells the two apart. There Gd is trivalent, with its 4f electrons held in the core, so their levels are left out of the gap. Our DFT code has no PAW file of Eu, Gd or Yb with 4f in the core, so VASP calculated these cells. The undoped ones are our DFT code's. The blank's layer has as many cations as this one. What HSE06 adds to the blank is taken from a blank with eight. No cell was tested for whether bonds still join the silica to the hafnia.", "check_against_measurements": "At this dose the method failed its check. With La, Al and Y, mean shifts from the blank were 0.37 V off, where predicting no shift gives 0.29, though the three came out in the measured order. From the stack with no layer, which wasn't the check's zero, they were 0.20 V off. The measured values were interpolated or scaled from other doses, and the other elements and quantities are unchecked at this one. No measured shift was compared for Ce. Measured with Gd alone, in other stacks: about −0.35 V from a cap of unknown dose, though +0.11 V without the gate's silicon overlayer (Caraveo-Frescas et al., Applied Physics Letters, 2012).", "limits": "There is no silicon channel, gate metal or fixed charge, and the layer was put at the interface by hand. The potentials have no explicit long-range electrostatics. PET-MAD's energies favour large dipoles more than r²SCAN's do, so it probably exaggerates differences between layers. The slab's free faces can set its gap. The melt's height is fixed by an assumed volume for each oxide, which the added thickness mostly repeats.", "note": "This is one small glass. Its step scatters from glass to glass by 0.6 to 1.2 V, depending on the layer, so only the mean of many is a prediction. A state's shares are of its weight inside VASP's PAW spheres, and another division would give other shares.", "zero_of_the_shifts": "The blank only adds HfO₂ to HfO₂, which should shift nothing, yet its vacuum step lies 0.41 ± 0.05 V from that of the stack with no layer, for an unknown cause. So the zero of these shifts is unsure by about that much, and those from the blank were mostly more negative than the measured ones.", "threshold_shift_of_all_cells_V": {"mean": -0.702, "standard_error": 0.07, "cells": 125, "mean_from_the_stack_with_no_layer": -0.285}, "r2SCAN": {"vacuum_step_hafnia_less_silica_eV": -0.283, "slab_gap_eV": 1.159, "highest_filled_state_shares": {"O": 0.95, "Si": 0.0, "Hf": 0.05, "Gd": 0.0, "Ce": 0.0}, "lowest_empty_state_shares": {"O": 0.01, "Si": 0.0, "Hf": 0.0, "Gd": 0.0, "Ce": 0.99}, "threshold_shift_V": -1.126, "largest_force_left_eV_per_angstrom": 0.662, "dopants": {"Ce": {"effective_coordination_number": 4.98, "oxygen_bond_angstrom": 2.203, "share_of_its_oxygens_on_Si": 0.28, "share_of_its_oxygens_on_Hf": 0.55}, "Gd": {"effective_coordination_number": 5.78, "oxygen_bond_angstrom": 2.315, "share_of_its_oxygens_on_Si": 0.38, "share_of_its_oxygens_on_Hf": 0.45}}, "Si_O_Si_bridges": 41, "oxygens_on_one_Si": 14, "O_O_bonds": 0}, "structure_from_the_learned_potentials": {"cell_angstrom": [10.5, 10.5, 31.0], "elements": "O O Si O O O O O O O Si O O O Si Si O O Si Si O O Si Si O O Si O Si Si O Si Si Si Si Si O Si Si O Si O Si O O O O O Si O O O O O O Si O O O O O O O Si O O Si O O O O O Hf O O Hf O O O O O Hf Hf Hf O Hf O O O O Hf O O O Hf O O Hf Hf O O O O O O O Hf O O O Hf Hf Hf O O O O O O O O Hf O O O Hf Hf Hf O Hf O Hf O O Hf O O O O Hf Hf Hf O O O O O Gd Ce O Ce Ce O O O O Gd O O O O O O O O O Gd O Gd Ce Ce Gd O Ce Gd O O", "tags": "010111010010110100001001011111000111000000000101000011110111110111111000211212212211112222212211112211211212211121122121221121121222211211221221111111111111111111111111111111111", "positions_angstrom": [[8.918, 8.432, 8.538], [2.258, 7.69, 12.992], [9.775, 1.052, 7.304], [6.074, 0.464, 11.442], [6.791, 9.084, 9.812], [4.392, 9.199, 12.48], [4.837, 8.443, 8.136], [9.026, 8.875, 11.202], [6.283, 1.078, 8.752], [0.777, 1.049, 6.717], [5.764, 9.979, 12.817], [5.702, 6.305, 5.707], [6.914, 8.801, 12.738], [4.896, 6.483, 10.104], [7.134, 6.383, 6.58], [8.566, 9.113, 12.758], [3.78, 4.45, 5.452], [2.109, 9.531, 5.592], [1.842, 8.138, 6.433], [5.511, 2.351, 8.106], [9.179, 8.866, 17.008], [2.535, 3.349, 7.406], [4.111, 5.93, 6.103], [8.181, 5.011, 10.416], [6.579, 3.515, 7.883], [8.99, 8.068, 13.9], [0.439, 1.406, 10.129], [4.32, 4.31, 11.722], [6.497, 8.026, 17.322], [8.202, 8.234, 9.955], [4.159, 5.885, 7.727], [8.142, 3.76, 7.605], [2.794, 3.078, 8.975], [1.696, 1.147, 12.576], [2.775, 3.945, 11.629], [2.03, 6.21, 13.688], [8.94, 2.442, 7.005], [2.239, 0.499, 6.29], [9.228, 8.556, 6.947], [8.087, 7.658, 6.178], [5.133, 6.892, 8.57], [8.111, 5.044, 6.58], [3.501, 2.99, 6.142], [4.367, 2.756, 9.175], [4.866, 2.257, 6.632], [10.029, 2.341, 11.066], [2.849, 6.98, 5.784], [8.154, 6.637, 10.275], [3.508, 9.333, 8.465], [3.264, 0.193, 7.571], [6.653, 6.576, 8.122], [2.259, 8.384, 8.002], [4.202, 10.044, 9.796], [3.213, 5.993, 14.763], [2.649, 2.365, 12.002], [3.14, 8.977, 13.489], [0.204, 7.961, 6.49], [2.373, 4.215, 10.063], [8.925, 4.559, 11.756], [6.624, 4.51, 10.639], [8.705, 0.16, 13.158], [2.358, 10.44, 13.459], [8.663, 4.085, 9.116], [5.818, 10.397, 9.885], [1.047, 0.386, 11.274], [1.888, 4.924, 12.605], [5.394, 5.416, 11.256], [1.769, 1.888, 9.347], [0.819, 1.961, 13.672], [9.102, 10.183, 6.695], [2.8, 1.732, 5.359], [9.939, 0.973, 8.924], [10.461, 8.166, 25.214], [1.553, 1.888, 17.953], [10.47, 0.084, 19.866], [6.96, 2.918, 25.216], [5.374, 8.11, 21.25], [1.713, 4.211, 25.588], [3.46, 1.443, 23.827], [3.426, 0.106, 20.066], [10.459, 9.417, 23.63], [3.46, 2.917, 25.214], [1.711, 6.638, 20.448], [5.218, 1.303, 20.117], [4.878, 1.411, 18.094], [10.446, 3.979, 21.59], [8.711, 1.772, 25.641], [3.46, 6.694, 23.829], [6.962, 6.693, 23.828], [8.709, 9.461, 25.588], [8.711, 5.58, 24.116], [8.751, 5.303, 21.924], [10.461, 6.695, 23.825], [1.709, 1.77, 25.639], [1.284, 1.766, 15.686], [5.196, 2.757, 21.627], [0.203, 7.912, 19.768], [1.744, 1.397, 20.293], [3.461, 8.167, 25.216], [5.21, 1.771, 25.64], [1.795, 2.792, 21.798], [8.782, 0.104, 21.953], [10.46, 1.444, 23.828], [3.402, 2.665, 19.815], [2.55, 9.46, 17.218], [5.211, 7.021, 25.64], [3.502, 9.17, 21.447], [6.96, 9.416, 23.632], [10.46, 4.168, 23.634], [0.068, 2.61, 20.078], [7.012, 9.325, 21.524], [8.696, 1.481, 20.09], [6.962, 8.166, 25.215], [0.181, 5.23, 19.959], [10.478, 0.349, 16.005], [5.206, 4.211, 25.589], [8.707, 4.213, 25.59], [8.615, 8.128, 21.343], [6.961, 1.444, 23.829], [3.306, 5.304, 20.065], [8.713, 7.02, 25.641], [5.21, 0.33, 24.116], [5.2, 0.049, 21.958], [1.64, 0.089, 21.92], [3.46, 4.167, 23.631], [3.501, 3.937, 21.542], [6.93, 3.974, 21.486], [1.709, 0.331, 24.113], [8.943, 2.281, 18.222], [5.21, 5.581, 24.116], [5.21, 9.461, 25.589], [8.709, 0.332, 24.116], [6.96, 4.166, 23.633], [3.242, 7.826, 19.823], [3.576, 3.064, 17.746], [1.708, 9.461, 25.587], [8.986, 5.244, 17.728], [6.976, 5.197, 19.861], [3.461, 9.415, 23.631], [10.461, 2.917, 25.216], [10.426, 9.221, 21.449], [1.71, 5.581, 24.116], [1.709, 7.02, 25.641], [1.702, 8.072, 21.857], [7.141, 7.136, 16.145], [4.937, 7.455, 17.544], [0.212, 3.381, 15.818], [7.181, 3.632, 17.77], [0.534, 9.452, 17.754], [7.003, 0.12, 19.992], [0.196, 3.811, 18.03], [2.963, 7.098, 16.602], [6.404, 9.573, 16.842], [1.675, 5.332, 22.045], [7.143, 1.866, 16.265], [3.296, 1.992, 15.938], [4.496, 0.09, 16.278], [0.605, 6.101, 14.424], [2.182, 4.599, 17.582], [7.081, 7.686, 18.811], [6.89, 2.628, 19.792], [5.225, 5.294, 21.937], [8.655, 2.801, 21.631], [5.829, 0.23, 14.221], [5.767, 6.203, 12.552], [0.946, 7.302, 17.045], [8.793, 6.522, 19.794], [5.098, 4.327, 17.806], [10.052, 4.215, 13.734], [8.087, 2.135, 11.972], [8.141, 0.352, 15.676], [9.508, 6.824, 15.974], [8.524, 5.338, 14.671], [5.137, 6.474, 19.727], [7.101, 6.743, 14.012], [8.325, 2.684, 13.744], [3.669, 8.778, 14.998]]}, "structure_after_r2SCAN": {"cell_angstrom": [10.5, 10.5, 31.0], "elements": "O O Si O O O O O O O Si O O O Si Si O O Si Si O O Si Si O O Si O Si Si O Si Si Si Si Si O Si Si O Si O Si O O O O O Si O O O O O O Si O O O O O O O Si O O Si O O O O O Hf O O Hf O O O O O Hf Hf Hf O Hf O O O O Hf O O O Hf O O Hf Hf O O O O O O O Hf O O O Hf Hf Hf O O O O O O O O Hf O O O Hf Hf Hf O Hf O Hf O O Hf O O O O Hf Hf Hf O O O O O Gd Ce O Ce Ce O O O O Gd O O O O O O O O O Gd O Gd Ce Ce Gd O Ce Gd O O", "tags": "010111010010110100001001011111000111000000000101000011110111110111111000211212212211112222212211112211211212211121122121221121121222211211221221111111111111111111111111111111111", "positions_angstrom": [[8.918, 8.432, 8.538], [2.381, 7.996, 12.884], [9.775, 1.052, 7.304], [6.154, 0.65, 11.316], [6.76, 9.101, 9.81], [4.478, 9.53, 12.463], [4.837, 8.443, 8.136], [8.956, 9.024, 11.183], [6.283, 1.078, 8.752], [0.777, 1.049, 6.717], [5.8, 10.389, 12.777], [5.702, 6.305, 5.707], [6.929, 9.194, 12.911], [4.908, 6.557, 10.116], [7.134, 6.383, 6.58], [8.585, 9.383, 12.738], [3.78, 4.45, 5.452], [2.109, 9.531, 5.592], [1.842, 8.138, 6.433], [5.511, 2.351, 8.106], [9.466, 9.437, 16.951], [2.535, 3.349, 7.406], [4.111, 5.93, 6.103], [8.182, 5.08, 10.375], [6.579, 3.515, 7.883], [9.055, 8.275, 13.789], [0.418, 1.466, 10.132], [4.355, 4.509, 11.784], [6.709, 8.952, 17.239], [8.185, 8.296, 9.952], [4.159, 5.885, 7.727], [8.142, 3.76, 7.605], [2.794, 3.078, 8.975], [1.713, 1.369, 12.623], [2.815, 4.134, 11.599], [2.163, 6.502, 13.547], [8.94, 2.442, 7.005], [2.239, 0.499, 6.29], [9.228, 8.556, 6.947], [8.087, 7.658, 6.178], [5.133, 6.892, 8.57], [8.111, 5.044, 6.58], [3.501, 2.99, 6.142], [4.367, 2.756, 9.175], [4.866, 2.257, 6.632], [9.993, 2.473, 10.976], [2.849, 6.98, 5.784], [8.184, 6.7, 10.259], [3.508, 9.333, 8.465], [3.264, 0.193, 7.571], [6.653, 6.576, 8.122], [2.259, 8.384, 8.002], [4.199, 10.064, 9.785], [3.428, 6.253, 14.515], [2.659, 2.565, 11.993], [3.249, 9.253, 13.478], [0.204, 7.961, 6.49], [2.434, 4.288, 10.013], [8.925, 4.642, 11.729], [6.629, 4.573, 10.588], [8.82, 0.441, 13.058], [2.44, 10.687, 13.481], [8.663, 4.085, 9.116], [5.812, 10.428, 9.861], [1.014, 0.557, 11.369], [1.923, 5.22, 12.471], [5.476, 5.535, 11.272], [1.755, 1.916, 9.353], [0.889, 2.206, 13.737], [9.102, 10.183, 6.695], [2.8, 1.732, 5.359], [9.939, 0.973, 8.924], [10.655, 9.205, 24.914], [1.845, 2.858, 17.822], [10.682, 1.038, 19.579], [7.154, 3.957, 24.917], [5.497, 9.212, 21.16], [1.908, 5.25, 25.289], [3.655, 2.482, 23.527], [3.606, 1.147, 19.79], [10.653, 10.456, 23.331], [3.655, 3.956, 24.915], [1.904, 7.643, 20.229], [5.406, 2.346, 19.884], [5.056, 2.342, 17.843], [10.628, 4.973, 21.306], [8.905, 2.811, 25.341], [3.655, 7.732, 23.529], [7.156, 7.732, 23.529], [8.903, 10.5, 25.289], [8.905, 6.619, 23.816], [8.942, 6.332, 21.611], [10.656, 7.734, 23.525], [1.904, 2.809, 25.339], [1.563, 2.266, 15.71], [5.379, 3.828, 21.368], [0.393, 8.874, 19.565], [1.946, 2.403, 19.981], [3.655, 9.206, 24.916], [5.404, 2.81, 25.34], [1.99, 3.835, 21.45], [8.96, 1.163, 21.654], [10.654, 2.483, 23.528], [3.656, 3.704, 19.532], [2.474, 11.015, 16.528], [5.405, 8.06, 25.341], [3.618, 10.258, 21.214], [7.154, 10.455, 23.332], [10.654, 5.207, 23.334], [0.207, 3.559, 19.824], [7.202, 10.367, 21.246], [8.836, 2.477, 19.824], [7.156, 9.204, 24.916], [0.427, 6.189, 19.695], [10.366, 1.259, 16.225], [5.4, 5.25, 25.29], [8.901, 5.252, 25.291], [8.811, 9.187, 21.121], [7.155, 2.482, 23.529], [3.497, 6.362, 19.742], [8.907, 8.059, 25.341], [5.405, 1.369, 23.816], [5.395, 1.151, 21.66], [1.842, 1.122, 21.639], [3.654, 5.206, 23.331], [3.679, 4.975, 21.241], [7.101, 5.0, 21.193], [1.903, 1.37, 23.814], [9.054, 3.223, 17.927], [5.404, 6.62, 23.817], [5.404, 10.5, 25.289], [8.903, 1.371, 23.816], [7.154, 5.205, 23.333], [3.383, 8.92, 19.626], [3.813, 3.918, 17.418], [1.903, 10.5, 25.287], [9.234, 6.123, 17.576], [7.074, 6.22, 19.566], [3.655, 10.454, 23.332], [10.655, 3.956, 24.917], [10.606, 10.253, 21.2], [1.904, 6.62, 23.817], [1.903, 8.059, 25.341], [1.86, 9.096, 21.627], [7.332, 7.816, 16.261], [5.107, 8.524, 17.468], [0.505, 3.944, 15.705], [7.333, 4.742, 17.42], [0.794, 10.158, 17.579], [7.182, 1.15, 19.712], [0.359, 4.636, 17.812], [3.403, 7.236, 16.455], [6.705, 10.44, 16.571], [1.893, 6.346, 21.772], [7.107, 2.831, 16.109], [3.518, 2.894, 15.673], [4.655, 0.912, 16.06], [0.762, 6.478, 14.335], [2.41, 5.476, 17.276], [7.21, 8.861, 18.806], [7.039, 3.654, 19.504], [5.391, 6.354, 21.655], [8.81, 3.851, 21.314], [5.822, 0.923, 13.987], [6.053, 6.356, 12.47], [1.432, 8.074, 16.785], [8.974, 7.533, 19.559], [5.15, 5.361, 17.09], [10.071, 4.606, 13.77], [8.146, 2.327, 11.998], [8.296, 1.371, 15.673], [9.783, 7.514, 15.829], [8.529, 5.713, 14.842], [5.317, 7.642, 19.668], [7.022, 7.095, 14.175], [8.501, 2.904, 13.819], [3.845, 9.018, 14.956]]}, "run_times": ["melt and quench of 2 cells with the learned potential PET-MAD, 64 runs (177 atoms): 2,506 to 5,642 s each on 4 vCPUs (AMD EPYC, Intel Xeon).", "r²SCAN relaxation in VASP, 128 runs (177 atoms): 2,319 to 20,330 s each on 16 vCPUs (AMD EPYC, Intel Xeon).", "HSE06 single point in VASP, 4 runs (177 atoms): 1,984 to 5,320 s each on 16 vCPUs (AMD EPYC)."]}